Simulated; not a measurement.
{"formula": "InAl3P4", "space_group": "P-43m", "property": "barrier to an ion's migration", "of": {"ion": "Al", "charge": 3, "mechanism": "interstitial", "path": "the easiest"}, "method": {"name": "HSE06 in a supercell, on paths from nudged elastic bands in the learned potential PET-MAD", "program": "The DFT code, with UPET 0.3.1 and ASE 3.30 for the paths", "known_error": "In our tests on 21 barriers of charged defects in insulators, nearly all of them vacancies, HSE06 missed the measured one by 0.16 eV on average and was too low in 17, where r²SCAN missed by 0.13 eV; none of those had a charge of over 2, for which supercells err more."}, "notes": ["The barrier is the least energy, above the lowest form of one isolated interstitial, at which the hops that were found join into an endless path. The energy to make the interstitial, its binding to other defects, and zero-point motion are left out.", "The supercell has 64 atoms and repeats every 11.2 Å, with the crystal's lattice held. The interstitial is made by adding Al³⁺, against a uniform background charge, so no polaron goes with it. A real interstitial may take a lower charge than that. The lattice is r²SCAN's, and HSE06's own could give another barrier. The potential has no notion of charge, so its own energies may be those of another charge.", "The potential's own values, the hops' lengths and the size corrections come from structures that the learned potential PET-MAD relaxed and DFT didn't. The potential was trained on r²SCAN, and has no notion of charge.", "Each energy has its own size correction, for the strain between the defect and its periodic copies, which the potential finds in a cell of 256 atoms.", "HSE06 samples the supercell's whole zone with one special k-point.", "Fixed settings of the search for hops, unless a run says otherwise: BFGS relaxes the defect's forms to 0.015 eV/Å or for 150 steps, whichever comes first. A band starts with 5 to 9 images between its ends, and has springs of 1 eV/Å² and the improved tangent. FIRE moves it to 0.3 eV/Å or for 25 steps, and then, with its top image climbing and looser limits for the others, to 0.04 eV/Å or for 80 steps. A band that passes a resting place is split there. A top image that hasn't settled is then moved on its own, by BFGS. A hop is given up if its ends relax to other places, if over 0.12 eV/Å is left on its top image, or if an atom jumps over 2.2 Å between images. In a larger cell BFGS relaxes each form and saddle to 0.01 eV/Å or for 110 steps, with a saddle kept from moving along its band. Any band still running 120 minutes into the search is stopped, and so is any relaxation at 180 minutes.", "Fixed settings of DFT's correction of a hop: it takes up to 10 quasi-Newton steps, which start from the potential's force constants and move no atom over 0.2 Å. They end once the next is predicted to change the energy by under 0.02 eV, or 0.06 after the last that is allowed, and that change is added. A saddle whose first forces reach 0.15 eV/Å (rms) is also tested by a step off it, if any step is left. HSE06 takes its own such steps after the semilocal functional's, from that one's geometry and force constants wherever it has settled the cell.", "The remaining notes are on the crystal's structure and ground state.", "The gap in r²SCAN is typically 20 to 30% too narrow, by our tests."], "caution": "Some of these results are doubtful; see the notes after them.", "structure": {"cell": {"a": 5.58}, "sites": [["In", "1a", 0, 0, 0], ["Al", "3c", 0, 0.5, 0.5], ["P", "4e", 0.261, 0.261, 0.261]], "relaxed_in": "r²SCAN", "starting_structure": "an ordered model of a disordered alloy, made by putting other elements into a structure from the Materials Project or the Crystallography Open Database and relaxing it with the learned potential PET-OMat"}, "values": {"barrier_eV": 1.73, "path_crosses_the_crystal": "in all three directions", "hops_calculated_in_DFT": [{"between": "form B and form B", "length_Å": 3.94, "direction": "along ⟨110⟩", "saddle_above_the_lowest_form_eV": 1.73}, {"between": "form A and form B", "length_Å": 3.94, "direction": "along ⟨110⟩", "saddle_above_the_lowest_form_eV": 1.76}, {"between": "form A and form B", "atoms_move_by_Å": [4.83, 2.79], "saddle_above_the_lowest_form_eV": 2.16}, {"between": "form A and form B", "atoms_move_by_Å": [2.79, 2.79], "saddle_above_the_lowest_form_eV": 2.16}], "neighbours_of_the_moving_ion": {"at_the_limiting_saddle": "3 P at 2.37 Å and 1 In at 2.73 Å", "nearest_other_atom_there": "Al at 2.62 Å", "nearest_P_there_had_they_not_moved": "2.39 to 2.46 Å"}, "size_correction_in_the_barrier_eV": 0.04, "by_the_learned_potential_alone": {"barrier_eV": 1.69, "energies_along_the_limiting_hop_without_size_correction_eV": [0.55, 1.11, 1.65, 1.46, 1.15, 1.08, 1.15, 1.44, 1.63, 1.09, 0.55], "limiting_hop_bows_by_Å": 1.4}}, "ground_state": {"method": "r²SCAN", "program": "dft", "energy_above_hull_meV_per_atom": 12, "magnetic_order": "none"}, "notes_on_the_results": {"notes": ["As the potential relaxes it, without DFT, the interstitial can rest in several forms. Form A is at (0.50, 0.50, 0.50), with 4 P at 2.34 Å and 6 Al at 2.92 Å. Form B, which is 0.54 eV higher, is at (0.00, 0.00, 0.50), with 4 P at 2.41 Å and 2 In at 3.00 Å.", "In the potential, and before any correction for the cell's size, the limiting hop has a resting place on the way, 0.57 eV below the saddle.", "For comparison, r²SCAN by the DFT code puts the limiting saddle 1.74 eV above the same form of the interstitial, with the same correction for the cell's size, where HSE06 has 1.73.", "On the interstitial and the saddle as r²SCAN had relaxed them, HSE06 found forces of 0.03 and 0.05 eV/Å (rms), so small that the gain from relaxing was only estimated.", "In the supercell the potential has 1.65 eV for the saddle that limits its own easiest path, and on the same structures, with no atom moved, a second potential, PET-OMat, has 1.35 eV.", "The search follows a limited number of forms and hops, and can miss a lower path. Of 11 candidate hops, 7 were followed to a saddle."]}, "run_times": {"this_property": ["HSE06 single point, 9 runs: from 9 s (8 atoms, 32 k-points) to 41 s (65 atoms, 1 k-point, charged cell) on 16 vCPUs (AMD EPYC), summing to 5.1 min.", "r²SCAN single point, 21 runs: from 5 s (8 atoms, 32 k-points) to 28 s (65 atoms, 1 k-point, charged cell) on 4 vCPUs, summing to 6.2 min.", "The learned potential PET-MAD, relaxations and nudged elastic bands for an interstitial's hops (65 atoms, at least 7 paths, minima and saddles relaxed again with 257 atoms): 14 min on 16 vCPUs (Intel Xeon).", "The learned potential PET-MAD, finite-difference Hessian to precondition DFT's steps, 5 runs (65 atoms): 42 to 46 s each on 4 vCPUs (Intel Xeon), summing to 3.7 min.", "Together these used 5.8 vCPU-hours."]}}